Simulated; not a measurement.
{"material": "amorphous Sn₅₃Ga₃₈Zn₉ oxide", "nominal_atomic_percent": {"Ga": 13.97, "O": 63.24, "Sn": 19.49, "Zn": 3.31}, "how_its_cells_were_made": "The learned potential PET-MAD-S 1.6 cooled 6 melts of about 100 atoms (starting temperature 3300 to 4000 K) at 72 to 88 K/ps, with its pressure corrected to DFT's, to 45% of their starting temperature, and then to 300 K in a few ps. VASP, in r²SCAN+rVV10 without spin, then relaxed each glass's atoms and volume at 0 K. Springs kept the hot anions from pairing. So fast a quench leaves more disorder than a real glass has, and the composition may really crystallise or unmix.", "cell": "Number 6 of 6. One cell's values scatter about the glass's.", "atoms_in_the_cell": {"Ga": 14, "O": 65, "Sn": 20, "Zn": 4}, "structure": {"method": "A learned potential's quench, last relaxed in r²SCAN+rVV10 by our DFT code.", "cubic_cell_side_angstrom": 10.901, "positions_angstrom": {"Ga": [[4.02, 2.96, 8.98], [5.81, 7.69, 1.58], [7.65, 6.72, 10.63], [8.01, 10.18, 1.47], [5.65, 0.87, 10.63], [3.43, 5.91, 8.99], [10.72, 1.01, 2.62], [1.13, 2.82, 4.54], [1.16, 7.92, 5.58], [4.84, 0.06, 2.72], [6.16, 5.51, 8.44], [6.52, 9.04, 9.19], [8.14, 7.59, 3.45], [0.07, 3.79, 1.26]], "O": [[0.37, 8.17, 9.68], [6.64, 10.67, 2.68], [10.53, 0.21, 8.6], [2.78, 1.98, 4.78], [7.42, 4.96, 9.78], [4.45, 1.22, 1.14], [3.76, 5.15, 2.41], [1.64, 4.71, 4.74], [4.66, 4.25, 4.53], [3.5, 7.83, 9.03], [1.84, 5.59, 8.04], [0.08, 7.54, 7.0], [0.27, 1.93, 0.97], [6.09, 3.39, 1.48], [1.45, 0.72, 6.94], [8.58, 8.22, 7.96], [0.29, 1.12, 4.4], [10.71, 3.44, 3.22], [8.73, 1.92, 5.65], [6.33, 7.84, 3.29], [7.57, 3.35, 3.85], [9.54, 5.07, 5.52], [6.41, 7.2, 9.34], [2.92, 7.36, 3.2], [1.41, 9.55, 4.74], [8.78, 5.85, 3.06], [7.42, 5.36, 6.97], [0.26, 2.99, 6.27], [2.2, 10.53, 10.38], [8.82, 2.36, 8.83], [9.56, 10.18, 0.21], [2.92, 7.1, 5.75], [5.48, 1.86, 9.13], [1.38, 0.01, 2.15], [9.71, 10.13, 6.28], [4.22, 7.36, 0.66], [9.11, 8.7, 2.27], [2.83, 9.42, 7.0], [3.43, 3.38, 7.28], [5.11, 10.06, 9.93], [2.54, 2.18, 9.81], [4.68, 4.64, 9.48], [4.7, 6.14, 7.41], [1.38, 8.24, 1.33], [3.79, 10.24, 4.05], [9.04, 3.79, 0.93], [7.43, 0.69, 0.18], [6.89, 0.0, 5.51], [3.86, 9.66, 1.65], [0.73, 5.46, 1.91], [5.95, 8.94, 7.28], [9.81, 5.43, 8.34], [0.14, 4.28, 10.28], [7.05, 8.71, 0.4], [7.5, 10.58, 8.44], [4.42, 0.83, 6.6], [2.57, 2.79, 2.06], [0.19, 7.24, 4.19], [5.3, 1.75, 3.78], [6.79, 6.12, 1.24], [8.93, 0.67, 2.68], [6.33, 2.82, 6.51], [8.28, 7.81, 5.31], [2.2, 5.94, 10.48], [9.48, 6.71, 10.89]], "Sn": [[4.18, 8.04, 7.11], [2.27, 1.3, 0.74], [0.47, 6.16, 9.4], [7.46, 1.2, 4.0], [9.12, 4.04, 9.76], [7.59, 4.48, 2.1], [9.13, 6.61, 6.81], [4.48, 2.63, 5.73], [3.51, 9.05, 10.62], [2.29, 9.29, 2.95], [10.46, 1.06, 6.33], [8.89, 0.57, 9.67], [4.45, 3.21, 2.51], [10.38, 8.39, 0.64], [10.68, 5.4, 3.8], [7.97, 3.78, 5.82], [2.8, 0.02, 5.67], [3.33, 5.74, 4.37], [2.5, 6.4, 1.45], [7.82, 9.44, 6.46]], "Zn": [[10.47, 9.14, 8.07], [1.67, 0.6, 8.79], [6.19, 0.96, 7.44], [1.58, 4.01, 7.09]]}}, "density": {"method": "The volume that VASP's r²SCAN+rVV10 gave after the learned potential's quench.", "known_error": "It was 4% from the measured density (root mean square) in 45 oxide glasses and dense films.", "g_per_cm3": 5.96}, "thermal_conductivity": {"method": "Calculated by the harmonic theory of Allen and Feldman, in r²SCAN+rVV10 without spin, by our plane-wave PAW DFT code. That relaxed the cell's atoms again at its volume, to 0.003 eV/Å, and found its force constants by perturbation theory, at 500 eV and Γ. They were interpolated to 4×4×4 wavevectors, with the long-ranged forces of the Born charges. A mode's diffusivity sums its couplings to the others by the heat flux, and we gave that sum's delta function a Gaussian's standard deviation of 1.1 meV, which is four spacings of the lower half of the modes. The modes have Bose–Einstein statistics, and the structure is frozen at every temperature. Anharmonicity, the long free paths of sound waves, any electrons' heat and a film's interfaces are left out.", "known_error": "It usually reads low, and it failed its check on films. For about 55 bulk oxide glasses at room temperature, it gave a median 0.8 of the measured value, and 0.65 to 1.1 for eight in ten. About a quarter of those were measured as diffusivities, which we multiplied by our own heat capacities. For 19 oxide and nitride films the median was 0.8 too, but that range was 0.5 to 1.6, and it predicted the changes between one laboratory's films no better than assuming none. In–Zn and In–Ga–Zn oxides read 0.45 to 0.75, and no oxide of Hf or Zr could be checked. Other temperatures are nearly unchecked, and the cold values can be much lower still, as Si₃N₄'s was at 100 K.", "at_300_k_w_per_m_k": 0.758, "along_x_y_and_z_at_300_k_w_per_m_k": [0.754, 0.795, 0.724], "by_temperature_w_per_m_k": {"100 K": 0.411, "150 K": 0.547, "200 K": 0.642, "250 K": 0.71, "300 K": 0.758, "400 K": 0.817, "500 K": 0.851, "600 K": 0.871}}, "dielectric_response": {"method": "Perturbation theory in r²SCAN+rVV10 by our DFT code, on a shifted 2×2×2 mesh, with the ions' part from the harmonic modes at Γ. One soft mode can dominate that part in a cell.", "known_error": "These weren't themselves checked against measurements. In 356 oxide cells both constants were a median 2% above those of a method in VASP, whose static constant erred by about 25% against measured oxides. That one was 1.6 to 1.8 times too high for five of nine films with much La or Zr, and only 0.4 to 0.6 of the four highest measured constants, those of Nb₂O₅, SrTa₂O₆, LaLuO₃ and a bismuth borate.", "electronic_dielectric_constant": 4.02, "static_dielectric_constant": 12.4, "mean_born_charges_e": {"Ga": 3.02, "O": -2.01, "Sn": 3.99, "Zn": 2.19}}, "run_times": ["r²SCAN+rVV10 relaxation, perturbation theory with a field and Allen–Feldman sums in our DFT code (103 atoms): 753 s on 16 vCPUs (AMD EPYC)."]}